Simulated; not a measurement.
{"formula": "BiOCl", "space_group": "P4/nmm", "property": "relaxed structure and ground state", "method": {"name": "PBEsol", "program": "dft", "in_general": "The crystal is relaxed with density functional theory in a plane-wave PAW code, using PBEsol, a GGA functional, with spin. DFT starts from a learned potential's guess (PET-MAD or PET-OMat) where that lies near the starting structure, and from the starting structure too where the guess goes far. A few collinear magnetic orders are tried wherever a moment survives, and the relaxation keeps the starting symmetry unless such an order lowers it. All this is at 0 K, for perfectly ordered crystals, without zero-point energy, spin–orbit coupling, a Hubbard U or long-range dispersion forces.", "caveats": ["Spin–orbit coupling, which is left out, may narrow this gap. In our tests on 266 insulators with bismuth, pooled over methods from PBE and r²SCAN to hybrids and G₀W₀, it took 0.45 eV off the gap in the median, and up to 1.7."]}, "structure": {"origin_choice": 2, "cell": {"a": 3.879, "c": 7.371}, "sites": [["Bi", "2c", 0.25, 0.25, 0.1712], ["O", "2a", 0.75, 0.25, 0], ["Cl", "2c", 0.25, 0.25, 0.6497]], "relaxed_in": "PBEsol", "starting_structure": "a measured one from the Crystallography Open Database", "before_relaxation": {"space_group": "P4/nmm", "origin_choice": 2, "cell": {"a": 3.886, "c": 7.349}, "sites": [["Bi", "2c", 0.25, 0.25, 0.171], ["O", "2a", 0.75, 0.25, 0], ["Cl", "2c", 0.25, 0.25, 0.6472]]}}, "values": {"volume_Å3_per_atom": 18.48, "density_g_per_cm3": 7.8, "formation_energy_eV_per_atom": -1.342, "band_gap_eV": 2.51, "least_direct_gap_eV": 2.92, "magnetic_order": "none"}, "measured": ["Measured at an unlisted temperature: a = 3.886 Å and c = 7.349 Å (Biswas et al., Crystal Growth & Design, 2013; COD 4509949). The relaxed volume is 0.1% smaller. In the measured cell, the relaxed fractional coordinates put every atom within 0.02 Å of its measured place."], "notes_on_the_results": {"notes": ["Relaxed BiOCl: space group P4/nmm, 6 atoms in the primitive cell, 18.48 Å³ per atom, 7.80 g/cm³", "Neighbours: Bi has 4 O at 2.31 Å and 5 Cl (4 at 3.04 and 1 at 3.53 Å) [1 more Cl at 3.84 Å]. O has 4 Bi at 2.31 Å. Cl has 5 Bi (4 at 3.04 and 1 at 3.53 Å). The shortest Bi–Bi distance is 3.73 Å.", "The strongest bonds, judged by their lengths, form layers, and the shortest contact between those is Cl–Cl at 3.52 Å.", "Formation energy: −1.342 eV per atom, from rhombohedral Bi (space group R-3m), O₂ molecules and Cl₂ molecules.", "Magnetism: no moments survive from a start with parallel spins.", "Band gap (PBEsol): 2.51 eV, indirect, from a point near k = (0.43, 0, 0.5) to Z. The least direct gap is 2.92 eV, at Z. Spin–orbit coupling, which is left out, may narrow this gap. In our tests on 266 insulators with bismuth, pooled over methods from PBE and r²SCAN to hybrids and G₀W₀, it took 0.45 eV off the gap in the median, and up to 1.7. Here k is in the reciprocal axes of the conventional cell."]}, "run_times": {"this_calculation": ["PBEsol single point (6 atoms, 72 k-points, spin-polarised): 4 s on 4 vCPUs (AMD EPYC).", "PBEsol relaxation, 2 runs (6 atoms): 11 s (384 k-points, 3 steps) and 12 s (72 k-points, 9 steps) on 4 vCPUs (Intel Xeon).", "PBEsol single point with band energies, 3 runs (6 atoms, 72 k-points): from 2 s (bands at 51 k-points) to 3 s (bands at 80 k-points) on 4 vCPUs, summing to 7 s.", "Together these used 2.3 vCPU-minutes."]}}